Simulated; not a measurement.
{"formula": "SrBe2N2", "space_group": "I4/mcm", "property": "band gap", "method": {"name": "HSE06, without phonons or spin–orbit coupling, but for the values that name the coupling", "program": "dft", "known_error": "In our tests on 150 semiconductors to which it gave 1 to 4 eV, HSE06 missed the measured gap by 0.3 eV on average, and was up to about 1 eV too narrow in ionic ones."}, "notes": ["HSE06's band edges were sought on its k-mesh, at points where the ground state's bands lie at or near their edges, and where its own levels pointed to a narrower gap. So a place that symmetry doesn't fix is usually taken from those bands, and is only rough.", "Coordinates of k are in the reciprocal axes of the conventional cell."], "values": {"band_gap_eV": 3.06, "gap_type": "indirect", "valence_top_at": "near k = (0.07, 0.07, 0.94)", "conduction_bottom_at": "Γ", "least_direct_gap_eV": 3.19, "least_direct_gap_at": "near k = (0.05, 0.04, 0)", "band_gap_with_spin_orbit_eV": 3.06}, "structure": {"cell": {"a": 5.598, "c": 7.564}, "sites": [["Sr", "4a", 0, 0, 0.25], ["Be", "8h", 0.127, 0.627, 0], ["N", "8h", 0.3321, 0.8321, 0]], "relaxed_in": "r²SCAN", "starting_structure": "a measured one from the Crystallography Open Database"}, "ground_state": {"method": "r²SCAN", "program": "dft", "energy_above_hull_meV_per_atom": 0, "band_gap_eV": 2.34, "magnetic_order": "none"}, "notes_on_the_results": {"notes": ["Spin–orbit coupling doesn't change the gap in r²SCAN on this structure, and so is taken not to change HSE06's."]}, "run_times": {"this_property": ["HSE06 single point with band energies (10 atoms, 75 k-points, bands at 7 k-points): 12 s on 16 vCPUs (AMD EPYC).", "r²SCAN+SOC single point with band energies (10 atoms, 75 k-points, with a search for the band edges over many further k-points): 8 s on 16 vCPUs (AMD EPYC).", "Together these used 5.3 vCPU-minutes.", "Of these, the runs added for a study of the band edges with spin–orbit coupling (methods run: r²SCAN+SOC) used 2.1 vCPU-minutes.", "A calculation may also rest on runs that weren't added for it."]}}